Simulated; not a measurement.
{"material": "amorphous SiO₂/largely crystalline HfO₂ with an oxide layer of 75% Ca and 25% In", "family": "dipole layers between amorphous silica and largely crystalline hafnia", "design": {"dopant": "In", "codopant": "Ca", "share": 75}, "added_cations_1e14_per_cm2": {"Ca": 5.44, "In": 1.81}, "method": "Learned potentials made this structure. NEP89 quenched the two films, and PET-MAD relaxed them, and then, with every mass set to 25 u, melted the middle of the stack at 5000 K, held it at 3200 K for 4.5 ps, cooled it to 1400 K in 9 ps and then to 100 K, and relaxed it. r²SCAN at 500 eV (PAW, Γ point, dipole correction) then relaxed it for up to 12 steps, towards 0.12 eV/Å. Atoms tagged 0 stayed where the potentials put them, and those tagged 2 moved as one body. The undoped stacks' and crystalline oxides' values were calculated beforehand in the DFT code, with the same PAW files. A threshold shift is the vacuum step of a blank, which is the same stack with a layer of HfO₂, less this stack's.", "check_against_measurements": "This method missed its check: for six elements, differences between mean shifts were 0.32 V off, where 0.25 was allowed and predicting no change gives 0.44. That supports a large change's direction, and not its size. The other quantities are unchecked. No measured shift was compared for Ca. No measured shift was compared for In.", "limits": "There is no silicon channel, gate metal or fixed charge, and the layer was put at the interface by hand. The potentials have no explicit long-range electrostatics. PET-MAD's energies favour large dipoles more than r²SCAN's do, so it probably exaggerates differences between layers. The slab's free faces can set its gap. The melt's height is fixed by an assumed volume for each oxide, which the added thickness mostly repeats.", "note": "This is one small glass. Its step scatters from glass to glass by 0.6 to 1.2 V, depending on the layer, so only the mean of many is a prediction. A state's shares are as the DFT code divides it among the atoms, and another division would give other shares.", "zero_of_the_shifts": "The blank only adds HfO₂ to HfO₂, which should shift nothing, yet its vacuum step lies 0.26 ± 0.05 V from that of the stack with no layer, for an unknown cause. So the zero of these shifts is unsure by about that much, and those from the blank were mostly more negative than the measured ones.", "threshold_shift_of_all_cells_V": {"mean": -0.703, "standard_error": 0.071, "cells": 127, "mean_from_the_stack_with_no_layer": -0.442}, "r2SCAN": {"vacuum_step_hafnia_less_silica_eV": -0.249, "slab_gap_eV": 3.004, "highest_filled_state_shares": {"O": 0.95, "Si": 0.0, "Hf": 0.04, "Ca": 0.0, "In": 0.0}, "lowest_empty_state_shares": {"O": 0.55, "Si": 0.05, "Hf": 0.02, "Ca": 0.02, "In": 0.36}, "threshold_shift_V": -0.702, "largest_force_left_eV_per_angstrom": 0.054, "dopants": {"Ca": {"effective_coordination_number": 4.65, "oxygen_bond_angstrom": 2.315, "share_of_its_oxygens_on_Si": 0.57, "share_of_its_oxygens_on_Hf": 0.6}, "In": {"effective_coordination_number": 4.47, "oxygen_bond_angstrom": 2.13, "share_of_its_oxygens_on_Si": 0.44, "share_of_its_oxygens_on_Hf": 0.56}}, "Si_O_Si_bridges": 39, "oxygens_on_one_Si": 17, "O_O_bonds": 0}, "structure_from_the_learned_potentials": {"cell_angstrom": [10.5, 10.5, 29.0], "elements": "O O O O Si O O Si O O O Si O O Si O O Si O O O O O O O O O O Si O Si O Si O O Si O Si O O O O Si O Si O O Si O O Si Si Si O O Si O O O O O Si Si O Si Si O Si Si Si O O O O O O O O O O Hf Hf Hf Hf Hf O Hf O O Hf Hf O O O O O O O O Hf O O O Hf Hf O Hf O O Hf Hf O Hf O O Hf O O O O O O Hf O O Hf Hf Hf O O Hf Hf Hf O Hf O O O O O O O O O O O O Ca In O Ca Ca O O O Ca Ca Ca O In O", "tags": "01000010101100001000110010110110011101110110101010101000111111100011011021212121222121112212122222112212122111122221211112211211211122221111122111111111111111111", "positions_angstrom": [[1.927, 1.31, 7.767], [7.243, 9.148, 13.127], [3.949, 4.829, 5.995], [0.362, 1.265, 5.646], [1.901, 1.433, 6.134], [4.692, 8.739, 5.511], [4.268, 2.486, 14.113], [2.369, 4.428, 6.125], [1.468, 2.921, 15.027], [0.579, 6.617, 7.569], [8.934, 9.467, 16.116], [5.715, 9.625, 12.834], [9.398, 4.539, 7.346], [5.057, 4.369, 8.196], [8.849, 8.543, 6.191], [2.846, 0.21, 5.619], [1.621, 0.672, 12.623], [0.757, 1.27, 8.883], [10.086, 7.746, 5.47], [2.122, 8.178, 5.99], [9.308, 3.469, 11.636], [3.56, 4.377, 12.721], [7.41, 8.107, 5.558], [7.438, 3.297, 8.572], [5.656, 2.558, 10.246], [5.612, 6.641, 6.805], [3.203, 6.444, 11.115], [2.801, 9.127, 11.394], [5.364, 5.053, 6.765], [4.264, 4.937, 15.144], [8.237, 5.877, 16.073], [6.166, 9.104, 7.629], [8.04, 3.655, 7.095], [6.755, 6.4, 15.738], [0.022, 5.062, 9.679], [8.104, 8.789, 9.064], [9.86, 1.13, 8.078], [2.201, 0.158, 11.212], [9.503, 1.949, 16.322], [0.518, 2.544, 9.883], [2.357, 2.89, 5.572], [4.685, 8.029, 9.718], [4.77, 4.069, 13.874], [6.804, 4.389, 6.284], [0.098, 3.87, 10.797], [1.598, 4.3, 7.581], [5.053, 8.169, 12.228], [5.981, 8.136, 6.322], [7.905, 10.315, 9.098], [1.528, 5.65, 5.371], [5.0, 1.139, 10.601], [9.491, 1.085, 6.491], [6.104, 3.918, 9.389], [8.904, 10.156, 6.04], [3.611, 9.394, 7.817], [0.962, 7.053, 6.052], [9.313, 6.961, 15.531], [9.807, 8.912, 13.726], [7.726, 7.778, 10.171], [1.218, 0.104, 9.922], [6.438, 5.072, 10.367], [8.732, 9.978, 13.026], [3.868, 7.911, 11.104], [8.875, 8.168, 7.765], [4.966, 9.235, 8.708], [0.256, 5.11, 8.084], [2.0, 6.585, 13.393], [9.884, 8.452, 15.302], [3.306, 9.262, 6.218], [2.458, 5.562, 12.311], [5.126, 0.181, 9.34], [8.444, 2.309, 6.271], [2.572, 6.601, 23.567], [2.542, 0.877, 19.962], [2.568, 1.351, 23.57], [0.957, 10.43, 17.961], [6.07, 9.041, 23.626], [9.552, 0.338, 20.016], [4.317, 1.391, 21.616], [4.175, 5.304, 17.747], [9.571, 5.23, 22.096], [4.32, 2.644, 23.2], [0.821, 7.893, 23.198], [4.846, 6.502, 16.317], [7.819, 7.894, 23.197], [3.42, 1.259, 10.972], [0.854, 6.253, 19.336], [7.509, 8.253, 18.771], [7.819, 1.394, 21.615], [0.82, 2.643, 23.198], [0.689, 1.393, 19.428], [2.571, 9.041, 23.629], [5.846, 0.384, 11.763], [0.822, 4.115, 21.81], [0.816, 1.392, 21.614], [2.57, 3.792, 23.627], [9.569, 6.598, 23.568], [7.817, 6.643, 21.613], [8.356, 5.502, 17.684], [2.506, 9.046, 17.3], [6.068, 6.6, 23.568], [9.57, 3.789, 23.621], [2.377, 7.625, 18.738], [2.572, 10.48, 22.101], [7.884, 0.738, 15.951], [6.07, 1.351, 23.57], [6.07, 5.23, 22.097], [9.625, 5.233, 20.042], [1.094, 2.638, 17.87], [8.072, 6.494, 19.483], [4.379, 1.378, 19.244], [7.82, 9.366, 21.81], [6.07, 10.48, 22.1], [9.571, 9.038, 23.621], [6.071, 3.792, 23.624], [7.66, 1.709, 19.585], [4.318, 6.641, 21.611], [5.115, 7.638, 18.063], [0.719, 5.19, 17.626], [2.716, 0.14, 15.708], [6.121, 5.724, 19.943], [4.32, 4.114, 21.81], [4.32, 7.892, 23.198], [7.667, 0.486, 18.008], [6.494, 2.033, 15.404], [7.82, 2.644, 23.198], [6.067, 9.444, 18.172], [4.695, 1.024, 15.621], [4.32, 9.364, 21.811], [2.603, 5.303, 20.016], [9.802, 3.79, 17.374], [4.258, 6.369, 19.419], [9.572, 10.479, 22.098], [0.824, 9.366, 21.811], [2.57, 5.229, 22.098], [7.82, 4.116, 21.809], [5.969, 0.095, 19.909], [3.532, 7.931, 15.909], [5.969, 2.641, 19.424], [9.904, 7.561, 19.253], [8.784, 4.43, 15.554], [9.57, 1.347, 23.57], [0.819, 6.64, 21.613], [6.055, 10.096, 16.258], [1.359, 4.348, 11.785], [9.248, 2.776, 19.014], [4.071, 10.072, 18.176], [8.083, 3.16, 13.791], [1.004, 1.242, 16.176], [4.108, 2.053, 17.318], [6.947, 6.513, 11.787], [9.42, 9.393, 18.326], [4.685, 10.102, 13.947], [0.894, 8.599, 15.866], [6.227, 4.383, 13.335], [2.708, 3.931, 16.789], [2.444, 8.771, 14.077], [8.38, 1.523, 10.308], [8.504, 0.781, 13.987], [2.3, 2.54, 13.23], [9.126, 10.442, 11.59]]}, "structure_after_r2SCAN": {"cell_angstrom": [10.5, 10.5, 29.0], "elements": "O O O O Si O O Si O O O Si O O Si O O Si O O O O O O O O O O Si O Si O Si O O Si O Si O O O O Si O Si O O Si O O Si Si Si O O Si O O O O O Si Si O Si Si O Si Si Si O O O O O O O O O O Hf Hf Hf Hf Hf O Hf O O Hf Hf O O O O O O O O Hf O O O Hf Hf O Hf O O Hf Hf O Hf O O Hf O O O O O O Hf O O Hf Hf Hf O O Hf Hf Hf O Hf O O O O O O O O O O O O Ca In O Ca Ca O O O Ca Ca Ca O In O", "tags": "01000010101100001000110010110110011101110110101010101000111111100011011021212121222121112212122222112212122111122221211112211211211122221111122111111111111111111", "positions_angstrom": [[1.927, 1.31, 7.767], [7.306, 9.166, 13.095], [3.949, 4.829, 5.995], [0.362, 1.265, 5.646], [1.901, 1.433, 6.134], [4.692, 8.739, 5.511], [4.332, 2.531, 14.102], [2.369, 4.428, 6.125], [1.541, 2.959, 15.035], [0.579, 6.617, 7.569], [9.004, 9.502, 16.106], [5.772, 9.632, 12.824], [9.398, 4.539, 7.346], [5.057, 4.369, 8.196], [8.849, 8.543, 6.191], [2.846, 0.21, 5.619], [1.665, 0.67, 12.636], [0.757, 1.27, 8.883], [10.086, 7.746, 5.47], [2.122, 8.178, 5.99], [9.327, 3.474, 11.615], [3.594, 4.411, 12.713], [7.41, 8.107, 5.558], [7.438, 3.297, 8.572], [5.67, 2.562, 10.241], [5.612, 6.641, 6.805], [3.244, 6.448, 11.085], [2.855, 9.148, 11.371], [5.364, 5.053, 6.765], [4.342, 5.002, 15.123], [8.332, 5.928, 16.054], [6.166, 9.104, 7.629], [8.04, 3.655, 7.095], [6.855, 6.46, 15.701], [0.033, 5.071, 9.675], [8.189, 8.756, 9.126], [9.86, 1.13, 8.078], [2.221, 0.167, 11.212], [9.593, 1.993, 16.309], [0.546, 2.56, 9.863], [2.357, 2.89, 5.572], [4.736, 8.035, 9.726], [4.814, 4.119, 13.852], [6.804, 4.389, 6.284], [0.125, 3.88, 10.793], [1.598, 4.3, 7.581], [5.094, 8.175, 12.233], [5.981, 8.136, 6.322], [7.911, 10.272, 9.148], [1.528, 5.65, 5.371], [5.007, 1.143, 10.59], [9.491, 1.085, 6.491], [6.109, 3.921, 9.386], [8.904, 10.156, 6.04], [3.611, 9.394, 7.817], [0.962, 7.053, 6.052], [9.422, 6.994, 15.508], [9.874, 8.944, 13.715], [7.89, 7.716, 10.229], [1.227, 0.112, 9.927], [6.442, 5.085, 10.349], [8.797, 9.996, 13.011], [3.907, 7.914, 11.11], [8.875, 8.168, 7.765], [4.966, 9.235, 8.708], [0.256, 5.11, 8.084], [2.046, 6.639, 13.349], [9.969, 8.495, 15.293], [3.306, 9.262, 6.218], [2.487, 5.582, 12.29], [5.113, 0.191, 9.323], [8.444, 2.309, 6.271], [2.71, 6.702, 23.568], [2.671, 0.949, 19.961], [2.706, 1.452, 23.57], [1.093, 10.477, 17.974], [6.208, 9.142, 23.626], [9.682, 0.431, 20.004], [4.455, 1.492, 21.616], [4.291, 5.359, 17.735], [9.709, 5.33, 22.096], [4.458, 2.745, 23.2], [0.96, 7.994, 23.198], [4.949, 6.558, 16.31], [7.957, 7.995, 23.198], [3.43, 1.282, 10.962], [0.983, 6.308, 19.335], [7.624, 8.315, 18.786], [7.958, 1.494, 21.615], [0.959, 2.744, 23.199], [0.824, 1.457, 19.432], [2.709, 9.142, 23.63], [5.871, 0.38, 11.733], [0.96, 4.216, 21.81], [0.954, 1.493, 21.614], [2.709, 3.893, 23.628], [9.707, 6.699, 23.568], [7.956, 6.744, 21.613], [8.462, 5.572, 17.663], [2.629, 9.101, 17.306], [6.207, 6.701, 23.568], [9.709, 3.89, 23.621], [2.5, 7.677, 18.721], [2.711, 10.58, 22.101], [7.972, 0.782, 15.946], [6.208, 1.452, 23.57], [6.208, 5.331, 22.097], [9.757, 5.305, 20.036], [1.191, 2.69, 17.863], [8.204, 6.554, 19.484], [4.506, 1.435, 19.245], [7.958, 9.467, 21.81], [6.208, 10.581, 22.1], [9.709, 9.139, 23.621], [6.209, 3.892, 23.625], [7.782, 1.772, 19.582], [4.456, 6.742, 21.611], [5.232, 7.692, 18.044], [0.832, 5.238, 17.628], [2.815, 0.192, 15.697], [6.256, 5.794, 19.94], [4.458, 4.215, 21.811], [4.458, 7.993, 23.198], [7.784, 0.538, 18.0], [6.59, 2.08, 15.361], [7.959, 2.745, 23.199], [6.194, 9.502, 18.174], [4.79, 1.07, 15.618], [4.458, 9.465, 21.811], [2.738, 5.373, 20.013], [9.906, 3.85, 17.348], [4.394, 6.418, 19.411], [9.71, 10.58, 22.098], [0.962, 9.467, 21.812], [2.709, 5.33, 22.098], [7.958, 4.217, 21.809], [6.095, 0.155, 19.901], [3.621, 7.973, 15.896], [6.09, 2.693, 19.412], [10.032, 7.616, 19.216], [8.853, 4.477, 15.527], [9.709, 1.448, 23.571], [0.957, 6.741, 21.614], [6.152, 10.161, 16.258], [1.386, 4.368, 11.77], [9.316, 2.874, 18.978], [4.191, 10.118, 18.18], [8.119, 3.183, 13.803], [1.091, 1.271, 16.183], [4.212, 2.096, 17.305], [6.998, 6.461, 11.824], [9.537, 9.457, 18.327], [4.767, 10.12, 13.949], [0.977, 8.674, 15.852], [6.269, 4.432, 13.293], [2.807, 3.991, 16.794], [2.52, 8.808, 14.082], [8.38, 1.519, 10.341], [8.561, 0.8, 13.964], [2.357, 2.543, 13.248], [9.204, 10.457, 11.574]]}, "run_times": ["melt and quench of 2 cells with the learned potential PET-MAD, 64 runs (161 atoms): 2,178 to 7,550 s each on 4 vCPUs (AMD EPYC, Intel Xeon).", "r²SCAN relaxation, 127 runs (161 atoms): 115 to 838 s each on 16 vCPUs (AMD EPYC, Intel Xeon).", "HSE06 single point, 4 runs (161 atoms): 594 to 730 s each on 16 vCPUs (AMD EPYC)."]}